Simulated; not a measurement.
{"formula": "BaPd2S4", "space_group": "P2_1/m", "property": "surface energy and band edges", "of": {"face": "(0 1 0)", "termination": "half a plane of PdS2, with BaPdS2 at 1.70 Å beneath it as cut"}, "method": {"name": "r²SCAN on a slab, with HSE06 for the band edges that are marked so", "program": "dft", "known_error": "In our tests on ten faces, ionisation energies were on average 0.4 eV off in HSE06 and 0.8 in r²SCAN, and up to 1.1 and 1.7 too low (MgO), and seven faces' affinities 0.3 and 0.4 eV off on average, and up to 0.9 and 1.2; the surface energy is untested."}, "notes": ["The band edges given are the crystal's own.", "The surface stress is rough: in our test on one face of a metal, it went from 0.8 to 1.9 N/m with the mesh and the thickness.", "The cut leaves half of one plane on each side, and a face that ends in a whole plane can have very different values.", "The cut breaks 8.7 Ba–S (3.25 to 3.45 Å) and 6.5 Pd–S (2.33 to 2.35 Å) bonds per nm², for the two new faces together.", "The slab is bare and stoichiometric. A learned potential (PET-OMat) chose its cut and starting positions, from which r²SCAN relaxed it, with its middle held. A reconstruction may have been missed."], "caution": "Some of these results are doubtful; see the notes after them.", "values": {"surface_energy_J_per_m2": 0.83, "ionisation_energy_eV": 5.63, "electron_affinity_eV": 4.56, "ionisation_energy_hse06_eV": 6.27, "electron_affinity_hse06_eV": 4.49, "work_function_eV": 5.12, "gap_at_face_eV": 0.0, "tensile_surface_stress_averaged_over_directions_N_per_m": 0.4, "outer_atoms_move_out_from_slab_middle_A": {"S": {"least": -0.08, "greatest": 0.05}, "Pd": -0.35}}, "structure": {"cell": {"a": 6.753, "b": 6.82, "c": 7.269, "beta": 110.05}, "sites": [["Ba", "2e", 0.285, 0.25, 0.4945], ["Pd", "2a", 0, 0, 0], ["Pd", "2e", 0.517, 0.25, 0.0109], ["S", "2e", 0.0263, 0.25, 0.7876], ["S", "2e", 0.7964, 0.25, 0.5094], ["S", "4f", 0.3675, 0.0046, 0.1443]], "relaxed_in": "r²SCAN", "starting_structure": "a calculated one from the Materials Project", "slab": {"atoms": 84, "thickness_A": 20.5, "surface_cell": {"a": 6.75, "b": 13.77, "gamma": 97.4}}}, "ground_state": {"method": "r²SCAN", "program": "dft", "energy_above_hull_meV_per_atom": 0, "magnetic_order": "none"}, "notes_on_the_results": {"notes": ["Relaxing forms new Pd–S bonds of 2.32 Å in place of severed ones.", "It moves Pd atoms by up to 1.7 Å, so the values are of a face that has rearranged, and may no longer end as it was cut.", "The face has states of its own at the Fermi level. Moments or a larger reconstruction could open a gap and lower the energy.", "HSE06 was run on a mesh that is coarse for a slab with no gap, so its band edges are less sure.", "Another cut of this face, which the learned potential puts about as low or lower, wasn't calculated to the end or failed a check.", "The remaining notes are on the crystal's structure and ground state.", "At its size, the gap in r²SCAN is typically 20 to 40% too narrow, by our tests, and can be under half the real one."]}, "run_times": {"this_property": ["The learned potential PET-OMat, first guess at the structure, which DFT may not use (14 atoms): 9 s on 4 vCPUs (AMD EPYC).", "The learned potential PET-OMat, screening and relaxations of candidate slabs, 3 runs (at most 128 atoms): from 60 s (1 face) to 5.5 min (15 faces) on 16 vCPUs (Intel Xeon), summing to 7.7 min.", "r²SCAN relaxation in a fixed cell, 9 runs (cell with vacuum): from 14 s (42 atoms, 9 k-points, 3 steps) to 3.4 min (84 atoms, 18 k-points, 7 steps) on 16 vCPUs (AMD EPYC), summing to 12 min.", "r²SCAN single point, 13 runs: from 16 s (14 atoms, 140 k-points) to 2.6 min (84 atoms, 32 k-points, cell with vacuum) on 16 vCPUs (AMD EPYC), summing to 13 min.", "r²SCAN single point, 6 runs: from 14 s (14 atoms, 36 k-points) to 30 s (28 atoms, 9 k-points, cell with vacuum) on 4 vCPUs (AMD EPYC), summing to 2.3 min.", "r²SCAN single point with band energies, 4 runs (cell with vacuum): from 34 s (42 atoms, 9 k-points, bands at 16 k-points) to 4.7 min (98 atoms, 10 k-points, bands at 10 k-points) on 16 vCPUs (AMD EPYC), summing to 10 min.", "r²SCAN single point with band energies, 2 runs (14 atoms, bands at 1 k-point): 9 s (3×3×3 k-mesh) and 13 s (48 k-points) on 4 vCPUs (AMD EPYC).", "HSE06 single point with band energies (14 atoms, 48 k-points, bands at 3 k-points): 29 s on 16 vCPUs (AMD EPYC).", "HSE06 single point (70 atoms, 3 k-points, cell with vacuum): 74 min on 32 vCPUs (AMD EPYC).", "HSE06 single point, 3 runs (cell with vacuum): from 8.6 min (28 atoms, 4 k-points) to 94 min (56 atoms, 6 k-points) on 16 vCPUs (AMD EPYC), summing to 1.9 h.", "Together these used 82 vCPU-hours.", "These runs were for 5 cuts of its faces together."]}}